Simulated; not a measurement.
{"formula": "Ba3GaAs3", "space_group": "Pnma", "property": "spin–orbit splittings at the band edges", "method": {"name": "r²SCAN with spin–orbit coupling", "program": "dft", "known_error": "In our tests on 11 semiconductors with no atom heavier than tellurium, r²SCAN's split-off energies were typically 5% under the measured ones (in Carrier and Wei, arXiv:cond-mat/0403409), while its gaps are usually too narrow, and its spin splittings have had only one test against measurement (Sakano et al., arXiv:1205.3005)."}, "notes": ["The bands, and so the gap, were made self-consistent with spin–orbit coupling, with no atom moved.", "The crystal has an inversion, which with time reversal keeps every level twofold, so no band's spins are split.", "The remaining notes are on the crystal's structure and ground state.", "A crystal with this formula and space group has been made, but this one began from another, predicted structure, and needn't have the same arrangement of atoms."], "caution": "The crystal's structure or ground state is in some doubt; see the notes after the results.", "structure": {"cell": {"a": 13.884, "b": 4.557, "c": 14.106}, "sites": [["Ba", "4c", 0.0847, 0.25, 0.1073], ["Ba", "4c", 0.2794, 0.25, 0.3001], ["Ba", "4c", 0.3703, 0.25, 0.9963], ["Ga", "4c", 0.0605, 0.25, 0.7053], ["As", "4c", 0.0339, 0.25, 0.3428], ["As", "4c", 0.0828, 0.25, 0.8805], ["As", "4c", 0.2262, 0.25, 0.6274]], "relaxed_in": "r²SCAN+rVV10", "starting_structure": "a guess, made by putting other elements into another crystal's structure, and relaxing or resizing it with learned potentials"}, "values": {"r²SCAN_gap_without_the_coupling_eV": 0.6, "r²SCAN_gap_with_the_coupling_eV": 0.54, "valence_top_at": "Γ", "conduction_bottom_at": "Γ", "valence_spin_splitting_meV": 0, "valence_spin_splitting_coefficient_α_eV_Å": 0, "conduction_spin_splitting_meV": 0, "conduction_spin_splitting_coefficient_α_eV_Å": 0}, "ground_state": {"method": "r²SCAN+rVV10", "program": "dft", "energy_above_hull_meV_per_atom": 42, "magnetic_order": "none"}, "notes_on_the_results": {"notes": ["Without the coupling, neither edge is a threefold level that lies clear of the other bands, so no split-off energy is given.", "The remaining notes are on the crystal's structure and ground state.", "The crystal lies 42 meV per atom above another structure of this formula, a measured one (COD 1540503) in space group Pnma too but with its atoms arranged differently.", "At its size, the gap in r²SCAN+rVV10 is typically 20 to 40% too narrow, by our tests, and can be under half the real one."]}, "run_times": {"this_property": ["r²SCAN single point (28 atoms, 12 k-points): 14 s on 4 vCPUs (AMD EPYC).", "r²SCAN single point (28 atoms, 60 k-points): 21 s on 16 vCPUs (Intel Xeon).", "r²SCAN single point with band energies, 2 runs (28 atoms, 32 k-points): 9 s (bands at 4 k-points) and 56 s (bands at 62 k-points) on 16 vCPUs.", "r²SCAN+SOC single point with band energies (28 atoms, 20 k-points, with a search for the band edges over many further k-points): 28 s on 16 vCPUs (AMD EPYC).", "Together these used 31 vCPU-minutes."]}}